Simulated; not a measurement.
{"formula": "Na4Y3AsS8", "space_group": "R-3m", "property": "relaxed structure and formation energy", "method": {"name": "r²SCAN", "program": "dft", "known_error": "On compounds other than oxides and halides in our tests, it missed measured formation enthalpies by 0.06 eV per atom and volumes by 1.6% on average. Its competing phases and elements may have used any of our builds. Put on one zero, their energies agreed within 0.13 meV per atom in nine of ten, but about one magnetic run in fifty ended in another state."}, "notes": ["A learned potential took the relaxation's first steps, and DFT finished it. No distortion of lower symmetry was looked for, except any that an order of spins or orbitals brings, so the crystal may be unstable against one.", "The hull is built from a list of measured and predicted phases of these elements, in the same method. Most of those were relaxed by a learned potential and then loosely by DFT, which in a few left the potential's cell as it was.", "In our tests the cohesive energies of 22 transition metals missed by 0.4 eV per atom on average, and a compound carries its elements' errors in proportion.", "A label such as Na1 counts that element's sites, in the structure's order.", "Our list of phases has no other structure of this formula, so none was compared.", "The gap in r²SCAN is typically 20 to 30% too narrow, by our tests."], "caution": "Some of these results are doubtful; see the notes after them.", "structure": {"cell": {"a": 7.855, "c": 19.826}, "sites": [["Na", "3a", 0, 0, 0], ["Na", "9e", 0.5, 0, 0], ["Y", "9d", 0.5, 0, 0.5], ["As", "3b", 0, 0, 0.5], ["S", "6c", 0, 0, 0.2433], ["S", "18h", 0.1608, 0.8392, 0.5745]], "relaxed_in": "r²SCAN", "before_relaxation": {"source": "a calculated one from the Alexandria database", "space_group": "R-3m", "cell": {"a": 7.887, "c": 20.009}, "sites": [["Na", "3a", 0, 0, 0], ["Na", "9e", 0.5, 0, 0], ["Y", "9d", 0.5, 0, 0.5], ["As", "3b", 0, 0, 0.5], ["S", "6c", 0, 0, 0.2428], ["S", "18h", 0.1607, 0.8393, 0.574]]}}, "values": {"formation_energy_eV_per_atom": -1.745, "energy_above_hull_meV_per_atom": 44, "cohesive_energy_eV_per_atom": 4.44, "band_gap_eV": 2.34, "density_g_per_cm3": 3.24, "volume_Å3_per_atom": 22.07, "magnetic_order": "none", "dimensions_of_bonding": 3, "is_polar": false, "nearest_neighbours_Å": {"As–S": 2.64, "Y–S": 2.73, "Na–S": 2.88}, "neighbours": {"Na1": "6 S at 2.97 Å [NaS₆ octahedron, angles 86 to 94°]", "Na2": "6 S (4 at 2.88 and 2 at 2.89 Å) [NaS₆ octahedron, angles 82 to 98°]", "Y": "6 S (2 at 2.73 and 4 at 2.74 Å) [YS₆ octahedron, angles 84 to 96°]", "As": "6 S at 2.64 Å [AsS₆ octahedron]", "S1": "3 Y at 2.73 Å and 3 Na at 2.89 Å", "S2": "1 As at 2.64 Å, 2 Y at 2.74 Å and 3 Na (2 at 2.88 and 1 at 2.97 Å)"}, "shortest_distances_of_other_pairs_Å": {"Na–Na": 3.93, "Y–Y": 3.93}, "lowest_mixture_of_other_formulas": [{"formula": "NaYS2", "space_group": "R-3m", "share_of_atoms": 0.75, "formation_energy_eV_per_atom": -2.146, "structure_is_from": "the Materials Project"}, {"formula": "NaAsS2", "space_group": "P2_1/c", "share_of_atoms": 0.25, "formation_energy_eV_per_atom": -0.716, "structure_is_from": "the Materials Project"}], "energy_above_that_mixture_meV_per_atom": 44}, "notes_on_the_results": {"notes": ["Through its 6 S, Na1 shares edges with 6 Na and 6 Y, and corners with 6 As. Through its 6 S, Na2 shares edges with 6 Na, 4 Y and 2 As, and corners with 6 Y. Through its 6 S, Y shares edges with 6 Na, 4 Y and 2 As, and corners with 6 Na. Through its 6 S, As shares edges with 6 Na and 6 Y, and corners with 6 Na.", "The formation energy is relative to bcc Na, hcp Y (ferromagnetic in r²SCAN, unlike the real metal; the moments lower that metal by about 40 meV per Y atom), black As (not its usual form) and orthorhombic S₈.", "No moments survive from a start with parallel spins.", "Whether the band gap is direct is left open, since the calculated cell is nearly 4 copies of a smaller one, whose bands it folds together."]}, "run_times": {"relaxation_and_ground_state": ["The learned potential PET-MAD, first guess at the structure, which DFT may not use (16 atoms): 13 s on 4 vCPUs (AMD EPYC).", "r²SCAN single point, 2 runs (16 atoms): 15 s (3×3×3 k-mesh, spin-polarised) and 21 s (5×5×5 k-mesh) on 4 vCPUs (Intel Xeon).", "r²SCAN relaxation (16 atoms, 3×3×3 k-mesh, 4 steps): 15 s on 4 vCPUs (Intel Xeon).", "r²SCAN single point with band energies (16 atoms, 3×3×3 k-mesh, bands at 41 k-points): 10 s on 16 vCPUs (Intel Xeon).", "r²SCAN single point with band energies (16 atoms, 3×3×3 k-mesh, bands at 30 k-points): 23 s on 4 vCPUs (Intel Xeon).", "Together these used 8.5 vCPU-minutes."]}}